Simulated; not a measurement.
{"formula": "Mg(HSeO3)2", "space_group": "P2_1/c", "property": "Seebeck coefficient against doping and temperature", "of": {"carriers": "electrons"}, "method": {"name": "Boltzmann equation at a constant relaxation time, on r²SCAN's bands with spin–orbit coupling", "program": "The DFT code and BoltzTraP2 26.3.1", "known_error": "In our only tests with gaps over 1 eV in r²SCAN, on three oxides and TiCoSb, whose gaps reach 2.2 eV, it fell short of all 14 measured coefficients, typically by a third. Our checks add no k-points between the lines that a note describes, so a value can occasionally be off by several times what they show, above all where many bands cross near an edge, as in a supercell."}, "notes": ["Each mass is that of one parabolic band with as many electrons and the same conductivity or Seebeck coefficient.", "The values without an axis are for grains of all orientations side by side. In so low a symmetry the axes are the conductivity's principal ones, which are found anew at each doping and temperature.", "While one sign of carrier conducts, the coefficient depends on how the relaxation time changes with energy, and not on its length. The second set of values has scattering in proportion to the density of states, which in doped crystals missed measurements by more, nearly always falling short, and sometimes had the wrong sign.", "The highest power factor is sought among the dopings of 10¹⁷ to 10²¹ per cm³ that give the coefficient the carriers' own sign, and leave the Fermi level within 0.5 eV of the gap.", "Doping only moves the Fermi level in the static crystal's bands, which is crude at 10²¹ per cm³. Phonon drag and polarons are left out, and whether the crystal can be so doped or so heated isn't calculated.", "The remaining notes are on the crystal's structure and ground state.", "The gap in r²SCAN is typically 20 to 30% too narrow, by our tests."], "structure": {"cell": {"a": 5.575, "b": 5.26, "c": 10.551, "beta": 120.91}, "sites": [["Mg", "2a", 0, 0, 0], ["H", "4e", 0.2965, 0.0394, 0.5273], ["Se", "4e", 0.3226, 0.6825, 0.3349], ["O", "4e", 0.1747, 0.5751, 0.7203], ["O", "4e", 0.2572, 0.7474, 0.4714], ["O", "4e", 0.314, 0.2166, 0.5675]], "relaxed_in": "r²SCAN", "starting_structure": "a measured one from the Crystallography Open Database"}, "values": {"net_doping_per_cm3": [1e+18, 1e+19, 1e+20, 1e+21], "seebeck_coefficient_microvolt_per_K": {"300 K": [-584, -387, -199, -66], "600 K": [-684, -486, -292, -124], "900 K": [-742, -544, -348, -165]}, "seebeck_coefficient_with_scattering_by_density_of_states_microvolt_per_K": {"300 K": [-530, -333, -147, -12], "600 K": [-615, -417, -223, -54], "900 K": [-671, -473, -276, -96]}, "seebeck_coefficient_by_axis_microvolt_per_K": {"best conducting": {"300 K": [-583, -386, -198, -57], "600 K": [-673, -475, -280, -103], "900 K": [-723, -525, -328, -199]}, "second": {"300 K": [-589, -392, -205, -89], "600 K": [-710, -512, -319, -159], "900 K": [-777, -578, -382, -141]}, "third": {"300 K": [-581, -384, -195, -48], "600 K": [-666, -468, -272, -94], "900 K": [-715, -516, -320, -133]}}, "conductivity_over_relaxation_time_1e18_per_ohm_m_s": {"300 K": [0.014, 0.14, 1.4, 11], "600 K": [0.012, 0.12, 1.2, 9.6], "900 K": [0.0097, 0.096, 0.95, 8.1]}, "conductivity_over_relaxation_time_by_axis_1e18_per_ohm_m_s": {"best conducting": {"300 K": [0.022, 0.22, 2.1, 17], "600 K": [0.018, 0.18, 1.7, 13], "900 K": [0.013, 0.13, 1.3, 11]}, "second": {"300 K": [0.013, 0.13, 1.3, 12], "600 K": [0.012, 0.12, 1.2, 11], "900 K": [0.011, 0.11, 1.1, 10]}, "third": {"300 K": [0.0082, 0.082, 0.79, 5.7], "600 K": [0.0064, 0.063, 0.61, 4.5], "900 K": [0.0046, 0.046, 0.45, 3.4]}}, "fermi_level_above_the_conduction_band_bottom_eV": {"300 K": [-0.11, -0.05, 0.02, 0.15], "600 K": [-0.28, -0.16, -0.04, 0.12], "900 K": [-0.49, -0.31, -0.13, 0.08]}, "conductivity_mass_in_electron_masses": {"300 K": [2.0, 2.0, 2.0, 2.5], "600 K": [2.3, 2.4, 2.4, 2.9], "900 K": [2.9, 2.9, 3.0, 3.5]}, "seebeck_mass_in_electron_masses": {"300 K": [2.0, 2.0, 2.1, 2.3], "600 K": [2.2, 2.2, 2.2, 2.3], "900 K": [2.3, 2.3, 2.3, 2.3]}, "highest_power_factor_over_relaxation_time_1e10_W_per_m_K2_s": {"300 K": 6.3, "600 K": 15, "900 K": 22}, "doping_at_that_power_factor_per_cm3": {"300 K": 3e+20, "600 K": 6e+20, "900 K": 1e+21}, "seebeck_coefficient_at_that_power_factor_microvolt_per_K": {"300 K": -129, "600 K": -153, "900 K": -168}, "gap_of_these_bands_eV": 4.88}, "ground_state": {"method": "r²SCAN", "program": "dft", "energy_above_hull_meV_per_atom": 0, "magnetic_order": "none"}, "notes_on_the_results": {"notes": ["The bands have a gap of 4.88 eV, against a gap of 4.89 eV without spin–orbit coupling.", "Within 0.3 eV of their bottom, the conduction bands have minima at the zone-boundary point k = (0.5, 0, 0) (one valley), at Γ (one valley, 0.12 eV higher), at the zone-boundary point k = (0.5, 0, −0.5) (one valley, 0.19 eV higher) and at a point near k = (0.15, 0, −0.51) (2 valleys, 0.27 eV higher). Here k is in the reciprocal axes of the conventional cell. Valleys with a barrier of under 15 meV between them count as one. Where two bands cross, the interpolation can make the crossing look like a valley.", "The sums count the calculated bands' states within 1.2 eV of the band edges, with BoltzTraP2's limit on the Fermi function's argument (fd._FD_XMAX) set to 60. For the second set, our script finds the mean squared velocity at each energy in bins of 0.005 meV, on up to eight randomly shifted k-meshes.", "BoltzTraP2 interpolated the bands from 411 k-points that symmetry leaves distinct, and misses further points near the edges by about 1 meV. The crystal's lattice planes lie up to 9.1 Å apart, so each k-point near a band edge was put on a line of 12 across the zone, at right angles to those planes. As a check, the sums were repeated with lines of half as many, and with a Fourier series that is smoother from one line to the next, each time with other random shifts. That changes the given tables of Seebeck coefficients and conductivities by 3% or less, with a coefficient's size taken as at least 86 μV/K and at most 500."]}, "run_times": {"this_property": ["r²SCAN+SOC single point with band energies, 2 runs (22 atoms, 36 k-points): 50 s (bands at 48 k-points) and 55 s (bands at 98 k-points) on 16 vCPUs (Intel Xeon).", "r²SCAN+SOC single point with band energies, 2 runs (22 atoms, 36 k-points): 36 s (bands at 156 k-points) and 1.9 min (bands at 155 k-points) on 16 vCPUs (Intel Xeon).", "BoltzTraP2, band interpolation and Boltzmann transport, 3 runs (22 atoms, 17 bands): from 15 s to 24 s (both of those: 411 irreducible k-points) on 4 vCPUs (AMD EPYC), summing to 57 s.", "BoltzTraP2, band interpolation and search for valleys (22 atoms, 17 bands, 106 irreducible k-points): 1 s on 4 vCPUs (AMD EPYC).", "Together these used 72 vCPU-minutes."]}}